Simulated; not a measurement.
{"formula": "Ag3Zn3Al", "space_group": "P6_3/m", "property": "relaxed structure and formation energy", "method": {"name": "r²SCAN", "program": "dft", "known_error": "On alloys and other crystals with few anions or none in our tests, it missed measured formation enthalpies by 0.05 eV per atom and volumes by 1.5% on average. Its competing phases and elements may have used any of our builds. Put on one zero, their energies agreed within 0.13 meV per atom in nine of ten, but about one magnetic run in fifty ended in another state."}, "notes": ["A learned potential took the relaxation's first steps, and DFT finished it. No distortion of lower symmetry was looked for, except any that an order of spins or orbitals brings, so the crystal may be unstable against one.", "The hull is built from a list of measured and predicted phases of these elements, in the same method. Most of those were relaxed by a learned potential and then loosely by DFT, which in a few left the potential's cell as it was.", "In our tests the cohesive energies of 22 transition metals missed by 0.4 eV per atom on average, and a compound carries its elements' errors in proportion.", "The states at the Fermi level are averaged over about 0.1 eV.", "The formation energy is relative to fcc Ag, hcp Zn and fcc Al.", "Our list of phases has no other structure of this formula, so none was compared."], "values": {"formation_energy_eV_per_atom": -0.035, "energy_above_hull_meV_per_atom": 14, "cohesive_energy_eV_per_atom": 2.41, "band_gap_eV": 0.0, "states_at_fermi_level_per_eV_per_atom": 0.25, "unenhanced_sommerfeld_coefficient_mJ_per_K2_per_mol_of_atoms": 0.6, "density_g_per_cm3": 8.36, "volume_Å3_per_atom": 15.52, "magnetic_order": "none", "dimensions_of_bonding": 3, "is_polar": false, "nearest_neighbours_Å": {"Ag–Zn": 2.74, "Ag–Al": 2.79}, "neighbours": {"Ag": "5 Zn (2 at 2.74, 2 at 2.75 and 1 at 2.96 Å), 3 Al (2 at 2.79 and 1 at 2.84 Å) and 4 Ag (2 at 2.84 and 2 at 2.89 Å) [anticuboctahedron]", "Zn": "5 Ag (2 at 2.74, 2 at 2.75 and 1 at 2.96 Å), 6 Zn (4 at 2.74 and 2 at 2.75 Å) and 1 Al at 2.86 Å [anticuboctahedron]", "Al": "9 Ag (6 at 2.79 and 3 at 2.84 Å) and 3 Zn at 2.86 Å [anticuboctahedron]"}, "lowest_mixture_of_other_formulas": [{"formula": "AgZn2", "space_group": "Fd-3m", "share_of_atoms": 0.643, "formation_energy_eV_per_atom": -0.048, "structure_is_by_analogy": true}, {"formula": "AgAl", "space_group": "Pmmn", "share_of_atoms": 0.214, "formation_energy_eV_per_atom": -0.043, "structure_is_from": "Alexandria"}, {"formula": "Ag3Al", "space_group": "R3", "share_of_atoms": 0.143, "formation_energy_eV_per_atom": -0.064, "structure_is_from": "the Materials Project"}], "energy_above_that_mixture_meV_per_atom": 14}, "structure": {"cell": {"a": 7.486, "c": 4.477}, "sites": [["Ag", "6h", 0.4635, 0.0945, 0.25], ["Zn", "6h", 0.0476, 0.8156, 0.25], ["Al", "2c", "1/3", "2/3", 0.25]], "relaxed_in": "r²SCAN", "before_relaxation": {"source": "a calculated one from the Alexandria database", "space_group": "P6_3/m", "cell": {"a": 7.457, "c": 4.709}, "sites": [["Ag", "6h", 0.4649, 0.0913, 0.25], ["Zn", "6h", 0.0459, 0.8154, 0.25], ["Al", "2c", "1/3", "2/3", 0.25]]}}, "notes_on_the_results": {"notes": ["The relaxed crystal is itself among the listed phases, one from Alexandria.", "No lower state came from starting with parallel spins."]}, "run_times": {"relaxation_and_ground_state": ["The learned potential PET-MAD, first guess at the structure, which DFT may not use (14 atoms): 12 s on 4 vCPUs (Intel Xeon).", "r²SCAN single point, 4 runs (14 atoms): from 10 s (200 k-points, light settings) to 18 s (200 k-points, spin-polarised, light settings) on 4 vCPUs (AMD EPYC), summing to 56 s.", "r²SCAN single point (14 atoms, 539 k-points): 9 s on 16 vCPUs (AMD EPYC).", "r²SCAN relaxation (14 atoms, 200 k-points, 5 steps): 7 s on 16 vCPUs (AMD EPYC).", "r²SCAN single point with band energies (14 atoms, 243 k-points, bands at 138 k-points): 11 s on 16 vCPUs (AMD EPYC).", "Together these used 12 vCPU-minutes."]}}